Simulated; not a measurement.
{"formula": "Ni", "space_group": "Fm-3m", "property": "sound speeds, the Debye temperature, and rough estimates of the thermal conductivity", "method": {"name": "Christoffel's equation for sound, starting from the crystal as relaxed in vdW-DF3-opt2", "program": "VASP 6.6.1", "run_in": "vdW-DF3-opt2", "by_quantity": ["Debye temperature, longitudinal speed of sound, transverse speed of sound: vdW-DF3-opt2, from the elastic constants"], "in_general": "The elastic constants, from strained cells in the ground state's own method, give the speeds and the Debye temperature. Cahill's model gives the conductivity of a glass, and Slack's formula a rough one for the crystal, with no scattering calculated and the anharmonicity guessed from Poisson's ratio. In our test on 51 measured crystals, with r²SCAN's elastic constants, Slack's was typically off by a factor of 2.6, either way. The ground state's own program gives the stresses. Our own scripts fit the elastic constants to them, and apply the published formulas."}, "values": {"longitudinal_sound_speed_of_a_polycrystal_in_km/s": 6.12, "shear_sound_speed_of_a_polycrystal_in_km/s": 3.3, "Debye_mean_of_the_sound_speeds_in_km/s": 3.64, "highest_sound_speed_in_any_direction_in_km/s": 6.54, "lowest_sound_speed_in_any_direction_in_km/s": 2.61, "acoustic_impedance_of_a_polycrystal_in_MRayl": 56.1, "Debye_temperature_from_the_elastic_constants_in_K": 493, "least_lattice_thermal_conductivity_at_300_K_by_Cahill's_model_in_W/(m_K)": 1.22, "lattice_thermal_conductivity_at_300_K_by_Slack's_formula_in_W/(m_K)": null}, "structure": {"cell": {"a": 3.491}, "sites": [["Ni", "4a", 0, 0, 0]], "relaxed_in": "vdW-DF3-opt2", "starting_structure": "a measured one from the Crystallography Open Database"}, "notes_on_the_results": {"notes": ["Sound, from the elastic constants by VASP's vdW-DF3-opt2: in a polycrystal 6.12 km/s lengthwise and 3.30 in shear, from a bulk modulus of 211 GPa, a shear modulus of 99.5 GPa and a density of 9.16 g/cm³. Its acoustic impedance is 56.1 MRayl.", "The three waves' speeds in km/s are 5.67, 3.85 and 3.85 along a. Over all directions they range from 2.61 to 6.54.", "Debye temperature: 493 K, from a mean speed of 3.64 km/s, which is over the single crystal's directions and weights the slowest waves most.", "Cahill's model gives 1.22 W/(m K) at 300 K for the conductivity that its lattice would have as a glass, which is roughly the least that it could have.", "In vdW-DF3-opt2 it is a metal, whose electrons carry and scatter heat, so Slack's estimate is left out."]}, "run_times": {"this_calculation": ["The learned potential PET-OMat, finite-difference Hessian to precondition DFT's relaxation, 3 runs (1 atom): 1 s each on 4 vCPUs (Intel Xeon), summing to 3 s.", "VASP, vdW-DF3-opt2 relaxation in a fixed cell for the elastic constants, 3 runs (1 atom, 33×33×33 k-mesh, spin-polarised, 1 step): 27 s to 4.0 min each on 16 vCPUs (AMD EPYC), summing to 6.8 min.", "Together these used 1.8 vCPU-hours."]}}